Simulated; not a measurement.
{"material": "amorphous SiO₂/largely crystalline HfO₂ with an oxide layer of 75% Sn and 25% Ga", "family": "dipole layers between amorphous silica and largely crystalline hafnia", "design": {"dopant": "Sn", "codopant": "Ga", "share": 25}, "added_cations_1e14_per_cm2": {"Ga": 1.81, "Sn": 5.44}, "method": "Learned potentials made this structure. NEP89 quenched the two films, and PET-MAD relaxed them, and then, with every mass set to 25 u, melted the middle of the stack at 5000 K, held it at 3200 K for 4.5 ps, cooled it to 1400 K in 9 ps and then to 100 K, and relaxed it. r²SCAN at 500 eV (PAW, Γ point, dipole correction) then relaxed it for up to 12 steps, towards 0.12 eV/Å. Atoms tagged 0 stayed where the potentials put them, and those tagged 2 moved as one body. The undoped stacks' and crystalline oxides' values were calculated beforehand in the DFT code, with the same PAW files. A threshold shift is the vacuum step of a blank, which is the same stack with a layer of HfO₂, less this stack's.", "check_against_measurements": "This method missed its check: for six elements, differences between mean shifts were 0.32 V off, where 0.25 was allowed and predicting no change gives 0.44. That supports a large change's direction, and not its size. The other quantities are unchecked. No measured shift was compared for Ga. No measured shift was compared for Sn.", "limits": "There is no silicon channel, gate metal or fixed charge, and the layer was put at the interface by hand. The potentials have no explicit long-range electrostatics. PET-MAD's energies favour large dipoles more than r²SCAN's do, so it probably exaggerates differences between layers. The slab's free faces can set its gap. The melt's height is fixed by an assumed volume for each oxide, which the added thickness mostly repeats.", "note": "This is one small glass. Its step scatters from glass to glass by 0.6 to 1.2 V, depending on the layer, so only the mean of many is a prediction. A state's shares are as the DFT code divides it among the atoms, and another division would give other shares.", "zero_of_the_shifts": "The blank only adds HfO₂ to HfO₂, which should shift nothing, yet its vacuum step lies 0.26 ± 0.05 V from that of the stack with no layer, for an unknown cause. So the zero of these shifts is unsure by about that much, and those from the blank were mostly more negative than the measured ones.", "threshold_shift_of_all_cells_V": {"mean": 0.114, "standard_error": 0.069, "cells": 120, "mean_from_the_stack_with_no_layer": 0.375}, "r2SCAN": {"vacuum_step_hafnia_less_silica_eV": -2.332, "slab_gap_eV": 2.197, "highest_filled_state_shares": {"O": 0.96, "Si": 0.01, "Hf": 0.01, "Ga": 0.02, "Sn": 0.01}, "lowest_empty_state_shares": {"O": 0.51, "Si": 0.03, "Hf": 0.01, "Ga": 0.01, "Sn": 0.43}, "threshold_shift_V": 0.657, "largest_force_left_eV_per_angstrom": 2.83, "dopants": {"Ga": {"effective_coordination_number": 3.46, "oxygen_bond_angstrom": 1.819, "share_of_its_oxygens_on_Si": 0.43, "share_of_its_oxygens_on_Hf": 0.29}, "Sn": {"effective_coordination_number": 4.68, "oxygen_bond_angstrom": 2.024, "share_of_its_oxygens_on_Si": 0.33, "share_of_its_oxygens_on_Hf": 0.54}}, "Si_O_Si_bridges": 40, "oxygens_on_one_Si": 16, "O_O_bonds": 0}, "structure_from_the_learned_potentials": {"cell_angstrom": [10.5, 10.5, 29.0], "elements": "O O O Si O O O Si Si Si O O O O Si O O O O O O O O O O Si Si O O O Si Si O Si O O Si O O O Si Si Si O Si O O Si O O O O O O O O Si O Si O O Si Si O Si O Si Si O Si O O O Hf O O Hf O O Hf O O O Hf O O Hf Hf Hf O O Hf Hf O O O Hf Hf O O O O O O O Hf O Hf Hf Hf O O O O O O O Hf O O Hf O O Hf O Hf O O O Hf Hf O Hf O O O O O O O O Hf Hf O Ga O Sn O O Sn O O Ga O O O O Sn Sn O Sn O O O O Sn O", "tags": "10011101101011011000001010011010111000100000101001110010001011000011011122122111111212222111221121222212211112121222111122112111111121211222212111111111111111111111111", "positions_angstrom": [[6.78, 9.978, 14.691], [8.244, 7.063, 5.051], [1.873, 1.411, 6.871], [1.212, 2.041, 11.865], [3.282, 3.906, 10.308], [2.424, 6.308, 10.02], [1.326, 9.439, 7.14], [6.384, 6.51, 10.313], [9.95, 2.687, 9.535], [7.905, 9.722, 8.347], [5.748, 3.074, 10.072], [9.821, 8.393, 6.33], [5.055, 7.11, 13.649], [1.99, 0.695, 11.415], [4.308, 3.884, 6.26], [8.566, 8.331, 13.614], [2.066, 2.721, 13.044], [9.495, 9.501, 8.676], [7.973, 9.884, 5.136], [5.726, 4.216, 5.536], [7.394, 2.097, 5.404], [3.8, 10.243, 7.365], [8.189, 0.233, 12.538], [7.485, 3.846, 7.453], [7.278, 5.866, 9.109], [7.238, 3.66, 5.84], [0.405, 1.994, 6.62], [0.77, 2.828, 10.489], [9.888, 5.272, 14.835], [1.698, 5.361, 7.607], [5.855, 9.338, 10.619], [2.68, 9.256, 7.988], [5.049, 5.626, 10.629], [2.986, 10.021, 10.91], [8.999, 1.645, 10.338], [7.784, 0.582, 7.466], [1.443, 4.853, 6.076], [3.001, 4.612, 5.565], [7.707, 4.604, 16.399], [8.394, 4.509, 5.062], [8.338, 4.94, 8.311], [3.43, 1.327, 7.26], [1.965, 6.646, 8.546], [0.536, 7.417, 8.603], [0.819, 5.054, 15.58], [4.382, 4.26, 7.864], [9.308, 4.174, 9.354], [0.031, 8.687, 7.732], [7.431, 8.528, 7.308], [2.275, 9.593, 9.508], [4.538, 10.285, 10.458], [6.009, 9.058, 12.205], [0.649, 3.451, 5.983], [0.347, 5.81, 5.273], [7.091, 9.952, 9.721], [4.195, 2.248, 6.173], [9.213, 5.822, 5.588], [9.158, 5.789, 7.215], [8.474, 4.427, 14.973], [9.852, 1.128, 5.74], [7.296, 6.547, 11.616], [8.222, 9.884, 13.934], [8.248, 0.815, 5.912], [3.086, 7.684, 7.927], [8.273, 8.459, 5.893], [10.147, 2.132, 8.015], [3.461, 5.413, 10.872], [4.376, 3.313, 9.253], [3.798, 1.894, 8.732], [8.72, 1.627, 11.952], [9.477, 7.856, 18.503], [5.712, 7.905, 9.847], [9.26, 1.0, 21.673], [5.336, 9.837, 22.374], [7.272, 5.652, 18.842], [4.062, 2.694, 23.571], [5.535, 6.158, 22.061], [8.495, 9.773, 20.019], [9.589, 7.814, 21.292], [0.532, 3.19, 18.218], [2.876, 8.1, 17.891], [9.622, 4.31, 18.733], [5.724, 0.632, 17.739], [2.956, 7.72, 23.317], [5.878, 7.802, 18.053], [1.168, 4.37, 21.878], [5.429, 2.624, 22.031], [7.89, 0.958, 23.209], [0.498, 6.367, 21.861], [0.833, 3.486, 16.106], [0.936, 2.212, 20.003], [7.871, 3.826, 19.57], [2.716, 4.373, 23.18], [3.517, 9.675, 23.766], [8.971, 3.791, 21.33], [7.226, 6.924, 21.044], [0.097, 2.569, 22.138], [2.416, 9.562, 16.242], [6.135, 8.106, 22.863], [6.984, 5.945, 23.558], [3.922, 4.278, 21.535], [6.45, 4.343, 21.654], [0.817, 6.044, 16.847], [8.85, 9.479, 23.171], [1.261, 8.315, 22.408], [3.78, 4.358, 19.428], [6.197, 2.569, 19.973], [4.387, 2.047, 17.399], [6.914, 0.66, 19.445], [8.111, 7.579, 22.732], [4.438, 9.42, 15.744], [9.258, 2.628, 23.69], [7.736, 9.664, 17.753], [1.585, 2.703, 23.743], [1.686, 6.129, 23.622], [1.24, 0.712, 22.202], [0.571, 10.061, 19.692], [7.652, 7.893, 19.328], [10.249, 1.766, 12.638], [4.143, 0.485, 13.211], [10.347, 9.808, 21.609], [3.989, 7.748, 21.659], [1.335, 6.629, 20.053], [10.421, 1.637, 15.224], [6.273, 0.015, 23.949], [6.24, 5.752, 17.009], [1.751, 0.651, 15.037], [8.392, 1.852, 18.913], [9.358, 0.01, 14.916], [4.231, 8.123, 19.481], [9.692, 10.113, 18.182], [2.542, 8.401, 14.502], [8.022, 4.271, 23.056], [3.63, 2.283, 19.366], [6.553, 0.896, 21.644], [5.896, 9.266, 20.203], [4.828, 3.834, 13.025], [6.783, 2.71, 23.539], [9.414, 6.004, 23.068], [3.939, 0.898, 21.695], [4.141, 5.986, 23.58], [0.94, 7.338, 18.252], [2.815, 1.094, 23.342], [2.787, 0.638, 17.627], [6.063, 3.376, 11.84], [7.473, 5.1, 13.888], [2.328, 0.748, 19.655], [5.067, 3.961, 17.94], [7.694, 2.814, 12.26], [1.466, 7.428, 12.976], [3.009, 8.758, 11.95], [3.944, 2.415, 15.567], [3.145, 1.658, 14.131], [3.017, 5.841, 12.36], [6.871, 7.312, 15.732], [4.644, 6.154, 19.879], [8.901, 2.875, 14.844], [4.006, 5.3, 14.075], [4.404, 9.084, 13.58], [2.116, 4.363, 18.488], [7.106, 7.019, 13.568], [4.681, 5.428, 15.868], [0.618, 9.134, 17.064], [10.399, 1.338, 17.243], [2.029, 5.444, 14.588], [6.279, 9.186, 16.459], [3.155, 9.599, 20.174]]}, "structure_after_r2SCAN": {"cell_angstrom": [10.5, 10.5, 29.0], "elements": "O O O Si O O O Si Si Si O O O O Si O O O O O O O O O O Si Si O O O Si Si O Si O O Si O O O Si Si Si O Si O O Si O O O O O O O O Si O Si O O Si Si O Si O Si Si O Si O O O Hf O O Hf O O Hf O O O Hf O O Hf Hf Hf O O Hf Hf O O O Hf Hf O O O O O O O Hf O Hf Hf Hf O O O O O O O Hf O O Hf O O Hf O Hf O O O Hf Hf O Hf O O O O O O O O Hf Hf O Ga O Sn O O Sn O O Ga O O O O Sn Sn O Sn O O O O Sn O", "tags": "10011101101011011000001010011010111000100000101001110010001011000011011122122111111212222111221121222212211112121222111122112111111121211222212111111111111111111111111", "positions_angstrom": [[7.062, 9.643, 14.411], [8.244, 7.063, 5.051], [1.873, 1.411, 6.871], [1.211, 2.021, 11.813], [3.341, 3.906, 10.31], [2.45, 6.306, 10.043], [1.326, 9.439, 7.14], [6.49, 6.54, 10.34], [9.955, 2.705, 9.506], [7.905, 9.722, 8.347], [5.779, 2.992, 10.058], [9.821, 8.393, 6.33], [5.328, 7.19, 13.539], [2.025, 0.677, 11.432], [4.308, 3.884, 6.26], [9.016, 8.103, 13.515], [1.955, 2.652, 13.104], [9.495, 9.501, 8.676], [7.973, 9.884, 5.136], [5.726, 4.216, 5.536], [7.394, 2.097, 5.404], [3.8, 10.243, 7.365], [8.546, -0.121, 12.268], [7.485, 3.846, 7.453], [7.339, 5.906, 9.118], [7.238, 3.66, 5.84], [0.405, 1.994, 6.62], [0.807, 2.81, 10.439], [9.663, 5.375, 15.047], [1.698, 5.361, 7.607], [5.864, 9.356, 10.52], [2.68, 9.256, 7.988], [5.16, 5.608, 10.551], [2.929, 9.985, 10.863], [8.978, 1.671, 10.281], [7.784, 0.582, 7.466], [1.443, 4.853, 6.076], [3.001, 4.612, 5.565], [7.425, 4.345, 16.312], [8.394, 4.509, 5.062], [8.338, 4.94, 8.311], [3.43, 1.327, 7.26], [1.965, 6.646, 8.546], [0.536, 7.417, 8.603], [0.736, 5.199, 15.459], [4.382, 4.26, 7.864], [9.319, 4.191, 9.364], [0.031, 8.687, 7.732], [7.431, 8.528, 7.308], [2.191, 9.576, 9.497], [4.464, 10.187, 10.401], [6.158, 9.198, 12.076], [0.649, 3.451, 5.983], [0.347, 5.81, 5.273], [7.052, 10.038, 9.669], [4.195, 2.248, 6.173], [9.213, 5.822, 5.588], [9.158, 5.789, 7.215], [8.395, 4.284, 15.022], [9.852, 1.128, 5.74], [7.417, 6.592, 11.629], [8.61, 9.669, 13.735], [8.248, 0.815, 5.912], [3.086, 7.684, 7.927], [8.273, 8.459, 5.893], [10.147, 2.132, 8.015], [3.592, 5.422, 10.766], [4.417, 3.291, 9.227], [3.798, 1.894, 8.732], [8.743, 1.395, 11.851], [9.904, 7.749, 18.379], [5.756, 7.897, 9.834], [9.706, 1.01, 21.458], [5.782, 9.847, 22.159], [7.657, 5.63, 18.669], [4.508, 2.704, 23.357], [5.981, 6.168, 21.846], [8.844, 9.679, 19.894], [10.065, 7.794, 21.079], [0.87, 2.993, 17.873], [3.261, 8.252, 17.726], [9.93, 4.154, 18.228], [6.119, 0.685, 17.563], [3.402, 7.73, 23.103], [6.214, 7.822, 17.909], [1.614, 4.38, 21.664], [5.875, 2.634, 21.816], [8.336, 0.968, 22.995], [0.944, 6.377, 21.646], [1.024, 3.612, 15.701], [1.314, 2.295, 19.811], [8.32, 3.896, 19.342], [3.162, 4.383, 22.966], [3.963, 9.685, 23.552], [9.436, 3.834, 21.076], [7.643, 6.941, 20.836], [0.543, 2.578, 21.923], [2.714, 9.789, 16.343], [6.581, 8.116, 22.648], [7.43, 5.955, 23.344], [4.368, 4.288, 21.321], [6.896, 4.353, 21.44], [1.172, 6.133, 16.688], [9.296, 9.489, 22.957], [1.707, 8.325, 22.194], [3.825, 4.47, 19.295], [6.896, 2.543, 19.62], [4.773, 2.176, 17.366], [7.366, 0.626, 19.265], [8.557, 7.589, 22.518], [4.814, 9.599, 15.694], [9.704, 2.637, 23.476], [8.152, 9.551, 17.548], [2.031, 2.713, 23.529], [2.132, 6.139, 23.408], [1.686, 0.722, 21.988], [0.944, 10.126, 19.492], [8.114, 7.873, 19.126], [10.238, 1.738, 12.533], [4.351, 0.636, 13.053], [10.793, 9.818, 21.395], [4.435, 7.758, 21.445], [1.938, 6.464, 19.796], [10.718, 1.704, 14.86], [6.719, 0.024, 23.734], [6.224, 5.708, 17.165], [2.086, 0.666, 14.902], [9.104, 1.432, 18.596], [9.633, -0.006, 14.665], [4.594, 8.2, 19.339], [10.017, 10.318, 18.062], [3.001, 8.53, 14.544], [8.468, 4.281, 22.842], [4.117, 2.375, 19.397], [6.999, 0.906, 21.43], [6.223, 9.35, 20.004], [4.794, 3.666, 12.934], [7.229, 2.72, 23.325], [9.86, 6.014, 22.854], [4.385, 0.908, 21.481], [4.587, 5.996, 23.366], [1.332, 7.416, 18.11], [3.261, 1.104, 23.127], [3.119, 0.842, 17.604], [6.074, 3.076, 11.824], [7.454, 4.883, 13.798], [2.755, 0.868, 19.674], [5.258, 4.065, 17.943], [7.546, 2.287, 12.37], [2.377, 7.375, 13.226], [2.966, 8.69, 11.911], [4.289, 2.479, 15.493], [3.363, 1.777, 14.097], [3.328, 5.888, 12.331], [7.094, 7.185, 15.651], [4.925, 6.184, 19.447], [9.058, 2.831, 14.807], [4.512, 5.278, 14.036], [5.02, 9.366, 13.68], [2.521, 4.024, 17.894], [7.431, 6.881, 13.616], [4.552, 5.693, 15.894], [0.966, 9.199, 16.914], [10.867, 1.307, 16.824], [1.775, 5.795, 14.202], [6.644, 9.131, 16.377], [3.457, 9.628, 20.027]]}, "run_times": ["melt and quench of 2 cells with the learned potential PET-MAD, 64 runs (167 atoms): 2,105 to 6,058 s each on 4 vCPUs (AMD EPYC, Intel Xeon).", "r²SCAN relaxation, 128 runs (167 atoms): 113 to 1,350 s each on 16 vCPUs (AMD EPYC, Intel Xeon).", "HSE06 single point, 4 runs (167 atoms): 551 to 1,048 s each on 16 vCPUs (Intel Xeon)."]}